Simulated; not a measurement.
{"formula": "Mg2C", "space_group": "Fm-3m", "property": "point defect", "of": {"defect": "interstitial H"}, "method": {"name": "r²SCAN supercell at one k-point, searched from several starting structures in PBEsol, corrected for its size, and set against HSE06's band edges", "program": "VASP 6.6.1, with our DFT code for the band edges and the permittivity, and pydefect 0.10.1 for the correction", "known_error": "Hydrogen's levels were 0.07 eV from measured ones on average in eight semiconductors; formation energies were 0.5 eV off for Schottky and Frenkel pairs, nearly all in halides, and a like calculation of neutral oxygen vacancies was 0.8 eV off."}, "notes": ["Charges from +1 to −1 were calculated, in a supercell of 60 atoms whose images lie 10.1 Å apart. There, at one mean-value k-point, away from Γ, VASP relaxed nine defect structures with PBEsol, and then, with r²SCAN, the best at each charge that the defect held. A relaxation stops, often at its first step in the second functional, once it is predicted to gain under 4 meV more in the first or 8 meV in the second, and that gain is counted. One that runs out of steps may have up to 50 meV left. The size correction (after Kumagai and Oba) uses a static permittivity of 15.1.", "Aligned by the mean electrostatic potential, HSE06's valence-band top lies 0.40 eV below r²SCAN's, and its conduction-band bottom 0.11 eV below r²SCAN's, whose gap is 1.11 eV with the supercell's settings. Unless it is said below, a deep level stays put while those edges move, so its depth changes by that edge's shift.", "H₂ is taken as no richer than at 1000 K and 1 bar, and all else is at 0 K.", "The remaining notes are on the crystal's structure and ground state.", "The gap in r²SCAN is typically 20 to 30% too narrow, by our tests."], "caution": "Some of these results are doubtful; see the notes after them.", "structure": {"cell": {"a": 5.422}, "sites": [["Mg", "8c", 0.25, 0.25, 0.25], ["C", "4a", 0, 0, 0]], "relaxed_in": "r²SCAN", "starting_structure": "a calculated one from the Materials Cloud three-dimensional crystals database, as copied in the data set Massive Atomic Diversity"}, "values": {"host_band_gap_eV": 1.4, "stable_charges": [1, -1], "further_charges_may_be_stable": true, "transition_levels": [{"charges": "+1/-1", "above_valence_band_eV": 1.37, "below_conduction_band_eV": 0.03}], "formation_energy_with_fermi_level_at_valence_band_top_eV": {"+1": 0.01, "-1": 2.74}, "formation_energy_with_fermi_level_in_mid_gap_eV": 0.7, "growth_for_these_energies": {"favours_the_defect": "most", "chemical_potentials_from_elements_at_0_K_eV": {"H": -0.71}, "in_equilibrium_with": ["H₂ gas at 1000 K and 1 bar"]}}, "ground_state": {"method": "r²SCAN", "program": "our DFT code", "energy_above_hull_meV_per_atom": 161, "magnetic_order": "none"}, "notes_on_the_results": {"notes": ["The level (+1/−1) takes more than one electron at once, but there the charge 0 lies 0.02 eV higher by a hydrogen-like estimate, so near that a negative U isn't shown.", "At a charge of +1, it has 1 C at 1.14 Å. At a charge of −1, it has 8 Mg at 2.27 to 2.31 Å and 2 C at 2.77 Å.", "The level (+1/−1) lies so near the conduction-band bottom that the charge −1 may not be stable. Only the nearest neighbours are listed, so longer bonds may be left out."]}, "run_times": {"this_property": ["Our DFT code, r²SCAN single point (3 atoms, 6×6×6 k-mesh): 4 s on 4 vCPUs (AMD EPYC).", "Our DFT code, HSE06 single point with band energies, 2 runs (3 atoms, 7×7×7 k-mesh): 7 s (bands at 1 k-point) and 10 s (bands at 3 k-points) on 16 vCPUs (AMD EPYC).", "Our DFT code, r²SCAN single point with band energies (3 atoms, 432 k-points, bands at 4 k-points): 4 s on 4 vCPUs (AMD EPYC).", "Our DFT code, r²SCAN DFPT Γ-point phonons, permittivity and Born charges with their ground state (3 atoms, 7×7×7 k-mesh, further k-points of its own for the field's response): 9 s on 4 vCPUs (AMD EPYC).", "pydefect, finite-size charge corrections, 9 runs: 2 s each on 4 vCPUs, summing to 18 s.", "Its runs, timed or not, include those on the perfect crystal, and any on an element, but not those behind its hull of competing phases."]}}